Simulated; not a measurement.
{"formula": "LiCeF5", "space_group": "I4_1/a", "property": "spin–orbit splittings at the band edges", "method": {"name": "r²SCAN with spin–orbit coupling", "program": "dft", "known_error": "In our tests on 11 semiconductors with no atom heavier than tellurium, r²SCAN's split-off energies were typically 5% under the measured ones (in Carrier and Wei, arXiv:cond-mat/0403409), while its gaps are usually too narrow, and its spin splittings have had only one test against measurement (Sakano et al., arXiv:1205.3005)."}, "notes": ["The bands, and so the gap, were made self-consistent with spin–orbit coupling, with no atom moved.", "The crystal has an inversion, which with time reversal keeps every level twofold, so no band's spins are split.", "The remaining notes are on the crystal's structure and ground state.", "The gap of a halide in r²SCAN is typically 25 to 35% too narrow, by our tests."], "values": {"r²SCAN_gap_without_the_coupling_eV": 2.76, "r²SCAN_gap_with_the_coupling_eV": 2.62, "valence_top_at": "Γ", "conduction_bottom_at": "Γ", "valence_spin_splitting_meV": 0, "valence_spin_splitting_coefficient_α_eV_Å": 0, "conduction_spin_splitting_meV": 0, "conduction_spin_splitting_coefficient_α_eV_Å": 0}, "structure": {"origin_choice": 2, "cell": {"a": 14.736, "c": 6.524}, "sites": [["Li", "16f", 0.0719, 0.1662, 0.2683], ["Ce", "16f", 0.0626, 0.0559, 0.7445], ["F", "16f", 0.0357, 0.0516, 0.3685], ["F", "16f", 0.0488, 0.1659, 0.9807], ["F", "16f", 0.0675, 0.3592, 0.6791], ["F", "16f", 0.0764, 0.4596, 0.0037], ["F", "16f", 0.1577, 0.4563, 0.3949]], "relaxed_in": "r²SCAN", "starting_structure": "a calculated one from the Materials Project"}, "ground_state": {"method": "r²SCAN", "program": "dft", "energy_above_hull_meV_per_atom": 0, "magnetic_order": "none"}, "notes_on_the_results": {"notes": ["Without the coupling, neither edge is a threefold level that lies clear of the other bands, so no split-off energy is given."]}, "run_times": {"this_property": ["r²SCAN+SOC single point with band energies (56 atoms, 24 k-points, with a search for the band edges over many further k-points): 61 s on 16 vCPUs (AMD EPYC)."]}}